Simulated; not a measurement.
{"formula": "Cs2LiRuCl6", "space_group": "P-3m1", "property": "refractive index and optical absorption", "method": {"name": "r²SCAN+rVV10 by independent particles, moved to HSE06's gap, without excitons, local fields, phonons or spin–orbit coupling", "program": "dft", "known_error": "We have no test on magnets, and in our tests on 54 other crystals with direct gaps over 1.2 eV, it missed the refractive index measured below the gap by 3% on average."}, "notes": ["The onsets share the error of HSE06's gap. In our one test on a magnet of a 4d or 5d metal HSE06's gap was about 2 eV wider than the measured one, and in 44 magnetic insulators of 3d metals it missed by 0.7 eV on average.", "The remaining notes are on the crystal's structure and ground state.", "Without a U, the gap in r²SCAN+rVV10 of a compound with moments on an open d shell can be several times too narrow.", "r²SCAN+rVV10 can choose the wrong magnetic order, or give one to a crystal that really has none."], "caution": "Some of these results are doubtful; see the notes after them.", "values": {"refractive_index_at_long_wavelengths": 1.83, "electronic_permittivity": 3.35, "refractive_index_at_589_nm": 1.91, "refractive_index_at_589_nm_by_polarisation": {"across c": 1.92, "along c": 1.88}, "birefringence_at_long_wavelengths": 0.023, "birefringence_at_589_nm": 0.087, "abbe_number": null, "onset_of_direct_absorption_at_1_per_μm_eV": 2.22, "onset_above_band_gap_eV": 0.12, "onset_of_direct_absorption_at_10_per_μm_eV": 4.23, "direct_absorption_at_589_nm_per_μm": 0, "efficiency_of_an_ideal_solar_cell_0.5_μm_thick_by_direct_absorption_percent": 8.6}, "structure": {"cell": {"a": 7.113, "c": 5.96}, "sites": [["Cs", "2d", "1/3", "2/3", 0.246], ["Li", "1a", 0, 0, 0], ["Ru", "1b", 0, 0, 0.5], ["Cl", "6i", 0.1571, 0.8429, 0.7325]], "relaxed_in": "r²SCAN+rVV10", "starting_structure": "a calculated one, made by putting other elements into a structure from the Materials Project or the Crystallography Open Database and relaxing it with the learned potential PET-OMat"}, "ground_state": {"method": "r²SCAN+rVV10", "program": "dft", "energy_above_hull_meV_per_atom": 0, "magnetic_order": "antiferromagnetic", "kind_of_order_is_decided_in_this_method": false}, "notes_on_the_results": {"notes": ["Every transition is moved up by 1.50 eV, which makes the least direct gap 2.12 eV, as in HSE06. That is also its band gap, to within 0.02 eV.", "The transition across r²SCAN+rVV10's least direct gap is forbidden or nearly so: its Kane energy 2|p|²/m is under 0.01 eV. No transition at that point up to 3.0 eV higher has a mean Kane energy of 1 eV.", "Some polarisation reaches 1 per μm at 2.20 eV, and each has done so by 2.68 eV. But they don't all reach it at once until 4.03 eV. By axis, it is first reached at 2.21 eV across c and 2.67 eV along c.", "Up to 9 eV, the mean ε₂, smoothed by 0.1 eV, has peaks of 0.24 at 2.7 eV, 1.0 at 4.3 eV, 3.6 at 6.1 eV and 4.2 at 7.6 eV.", "The mean index rises by 0.0301 from 656 to 486 nm, for an Abbe number of 30.1, which doesn't count, since the crystal absorbs at or near those wavelengths.", "Sunlight (AM1.5G) offers 12.5 mA/cm² above the band gap of 2.10 eV, of which a film 500 nm thick on a mirror, with no reflection at its front, absorbs 5.2. With only the radiative loss of a perfect absorber with that gap, a film's efficiency would be 8.6%. That is as uncertain as the absorption near the edge.", "The shift exceeds the gap that it corrects, so the strength of the absorption near the edge is uncertain. Where that absorption is strong, the index is uncertain too, even at long wavelengths. In a magnet one shift for all transitions is crude, and those within an ion's own shell, which colour many such crystals, are missing. Its magnetic order, with its orbitals, has less symmetry than the given structure, and so adds to any difference between polarisations. Domains, or warmth, would average that part out.", "The order of its spins splits polarisations that the given structure makes alike, so the spread of the onsets is unsure, and the birefringence may owe something to that order.", "The remaining notes are on the crystal's structure and ground state.", "The magnetic order is undecided, since the lowest states are too close to rank with confidence.", "In its magnetic order, a distortion strains the crystal by up to 0.3% and shifts atoms by up to 0.02 Å, which is averaged out in the structure that is given.", "The ground state leaves out spin–orbit coupling, which is strong on Ru, and can change or remove the moments, and with them the order and any gap."]}, "run_times": {"this_property": ["HSE06 single point with band energies (20 atoms, 18 k-points, bands at 4 k-points, spin-polarised): 2.5 min on 16 vCPUs (Intel Xeon).", "r²SCAN+rVV10 single point with independent-particle optics (20 atoms, 96 k-points, 48-point k-mesh for the optics, 183 bands, k·p interpolation between the k-points, spin-polarised): 97 s on 16 vCPUs (Intel Xeon).", "r²SCAN+rVV10 single point with independent-particle optics (20 atoms, 96 k-points, 1 k-point for the optics, 41 empty bands, spin-polarised): 87 s on 16 vCPUs (Intel Xeon).", "Together these used 89 vCPU-minutes."]}}